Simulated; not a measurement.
{"formula": "TlSnSbBr6", "space_group": "P4_2nm", "property": "orbital make-up of the electronic states", "method": {"name": "r²SCAN+rVV10, with Löwdin's projections of the states", "program": "our DFT code", "known_error": "In our tests on 61 crystals, our DFT code and VASP agreed within 0.05 eV on a centre and 1 point on a share nine times in ten, but another choice of orbitals often changes a share by 10 to 60% of itself, and typically moves a centre by 0.1 eV, or by 0.3 for an early metal's d and 0.7 for a metal's p."}, "notes": ["Our DFT code projects the states on free atoms' orbitals, made orthogonal by Löwdin's method, and our own script averages over energy, so counts and shares are approximate.", "A shell's centre is the mean energy of the middle 80% of its filled states, over all its element's atoms, and its marks are the means around their 10% and 90% points. Its count includes its share of the bonds, so a formally empty shell has one too.", "Energies are from the valence-band top, and states are counted down to −17 eV. A shell may have gaps between its marks, so its centre is a mean and needn't be a level. Weight in a distant band can pull a mark far out, and the centre too.", "The shares of the highest filled and the lowest empty state are means over any states that are degenerate with them. Those within 0.3 eV can differ, since a flatter band nearby can outweigh that state.", "The rest of the states lies in shells that aren't named, such as most elements' outer s, or in no orbital, as between the atoms.", "These states are calculated without spin–orbit coupling, which would split Br 4p, Sb 5p, Sn 5p and Tl 6p.", "The remaining notes are on the crystal's structure and ground state.", "Without spin–orbit coupling, the gap in r²SCAN+rVV10 of a halide of Tl or Pb is typically about 10% too narrow.", "With spin–orbit coupling a gap in r²SCAN+rVV10 is usually too narrow, so it needn't be nearer the real one than the gap without."], "values": {"filled_shells": {"Tl 6s": {"electrons_per_atom": 2.0, "centre_eV": -4.23, "lower_mark_eV": -5.6, "upper_mark_eV": -1.1}, "Tl 6p": {"electrons_per_atom": 0.8, "centre_eV": null, "lower_mark_eV": null, "upper_mark_eV": -2.0}, "Sn 5s": {"electrons_per_atom": 1.9, "centre_eV": -5.61, "lower_mark_eV": -8.0, "upper_mark_eV": -0.8}, "Sn 5p": {"electrons_per_atom": 1.5, "centre_eV": null, "lower_mark_eV": null, "upper_mark_eV": -2.4}, "Sb 5s": {"electrons_per_atom": 2.0, "centre_eV": -8.45, "lower_mark_eV": -12.1, "upper_mark_eV": -1.3}, "Sb 5p": {"electrons_per_atom": 2.1, "centre_eV": null, "lower_mark_eV": null, "upper_mark_eV": -3.0}, "Br 4p": {"electrons_per_atom": 5.3, "centre_eV": -2.7, "lower_mark_eV": -4.9, "upper_mark_eV": -1.4}}, "shares_within_0.3_eV_of_the_valence_band_top_percent": {"Br 4p": 64, "Sn 5s": 17, "Sb 5s": 10, "Tl 6s": 5, "Sb 5p": 2, "Sn 5p": 1, "the rest": 2}, "shares_within_0.3_eV_of_the_conduction_band_bottom_percent": {"Sb 5p": 39, "Sn 5p": 25, "Br 4p": 15, "Tl 6p": 9, "Sn 5s": 1, "the rest": 11}, "shares_of_the_highest_filled_state_percent": {"Br 4p": 65, "Sn 5s": 16, "Sb 5s": 10, "Tl 6s": 7, "Sb 5p": 1, "the rest": 1}, "shares_of_the_lowest_empty_state_percent": {"Sb 5p": 38, "Sn 5p": 25, "Tl 6p": 14, "Br 4p": 11, "the rest": 12}}, "structure": {"cell": {"a": 7.191, "c": 12.819}, "sites": [["Tl", "2a", 0, 0, 0], ["Sn", "2a", 0, 0, 0.3264], ["Sb", "2a", 0, 0, 0.6662], ["Br", "4c", 0.1827, 0.1827, 0.5006], ["Br", "4c", 0.2101, 0.2101, 0.8113], ["Br", "4c", 0.2267, 0.2267, 0.1758]], "relaxed_in": "r²SCAN+rVV10", "starting_structure": "a calculated one from the Alexandria database"}, "ground_state": {"method": "r²SCAN+rVV10", "program": "our DFT code", "energy_above_hull_meV_per_atom": 81, "magnetic_order": "none"}, "notes_on_the_results": {"notes": ["Part of Tl 6p lies far down, among the s bands, which pull its lower mark down to −15.2 eV, and can pull its centre too, which comes out at −5.40 eV, so neither is given as a value.", "Part of Sn 5p lies far down, among the s bands, which pull its lower mark down to −15.0 eV, and can pull its centre too, which comes out at −4.92 eV, so neither is given as a value.", "Part of Sb 5p lies far down, among the s bands, which pull its lower mark down to −13.3 eV, and can pull its centre too, which comes out at −5.18 eV, so neither is given as a value."]}, "run_times": {"this_property": ["Our DFT code, r²SCAN+rVV10 single point with density of states (18 atoms, 48 k-points, 320-point k-mesh for the density of states): 63 s on 16 vCPUs (Intel Xeon)."]}}